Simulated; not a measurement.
{"formula": "InGa2As3", "space_group": "Cc", "property": "Pockels effect", "method": {"name": "r²SCAN perturbation theory for χ⁽²⁾, the Raman tensors and the Born charges, and r²SCAN+rVV10 finite displacements for the vibrations at Γ, in a clamped cell at 0 K and at low optical frequency", "program": "The DFT code, with our own scripts for combining those by Veithen, Gonze and Ghosez's formula", "known_error": "The error of these figures isn't known, since our tests against measurement counted no such run."}, "caution": "Some of these results are doubtful; see the notes after them.", "values": {"largest_r_pm_per_V": null, "largest_n3r_pm_per_V": null, "largest_n3r_over_the_permittivity_along_the_field_pm_per_V": null}, "structure": {"cell": {"a": 7.085, "b": 12.295, "c": 7.073, "beta": 109.27}, "sites": [["In", "4a", 0, 0.086, 0], ["Ga", "4a", 0.0003, 0.417, -0.0001], ["Ga", "4a", 0.4992, 0.246, -0.0006], ["As", "4a", 0.364, 0.4071, 0.1102], ["As", "4a", 0.3675, 0.2399, 0.6302], ["As", "4a", 0.3918, 0.0817, 0.1321]], "relaxed_in": "r²SCAN+rVV10", "starting_structure": "a calculated one from the Alexandria database"}, "ground_state": {"method": "r²SCAN+rVV10", "program": "dft", "energy_above_hull_meV_per_atom": 11, "magnetic_order": "none"}, "notes_on_the_results": {"notes": ["This run failed a check, so its figures are only in these notes, as calculated, and aren't given as values. In r²SCAN+rVV10 the least direct gap is only 0.64 eV, under our limit of 0.7 eV, below which a response of third order depends strongly on the gap, and may not be converged.", "The electrons' response keeps r²SCAN's own gap, which is about 0.7 eV on its k-mesh, though a mesh can miss the band edges. The cell is clamped, as above its acoustic resonances, so the part that a piezoelectric strain adds is left out.", "r in pm/V, with its electrons' and its ions' parts in brackets, and x along a, y along b and z normal to both: r₃₃ = +2.88 (+4.37, −1.49), r₂₁ = +2.28 (+3.29, −1.01), r₆₂ = +2.26 (+3.30, −1.04), r₁₁ = −2.10 (−3.17, +1.07), r₂₃ = −1.60 (−2.28, +0.69), r₄₂ = −1.55 (−2.30, +0.75), and the other independent entries are smaller.", "The largest coefficient for any polarisation of the light and direction of the field is 3.19 pm/V, for light polarised at θ = 71° from z and φ = 120° from x, and a field at θ = 69° from z and φ = 121° from x. The clamped permittivity along that field is 14.3.", "Of that coefficient, taken as positive, the electrons give +4.63 pm/V and the ions −1.45. The ions' largest parts come from the vibrations at 258 cm⁻¹ (−0.24 pm/V, with its kinetic energy 57% on As and 43% on Ga), 250 cm⁻¹ (−0.23 pm/V, with 57% on As and 41% on Ga) and 240 cm⁻¹ (−0.18 pm/V, with 57% on As, 32% on Ga and 11% on In).", "The electrons' refractive index n at low frequency is 3.460 for light polarised at θ = 40° from z and φ = 180° from x; 3.466 along b; 3.472 at θ = 50° from z and φ = 0° from x (x lies along a, and z is normal to a and b). A field E changes the refractive index n by −n³rE/2.", "The product n³r reaches 132 pm/V, for about the same light and field as r.", "The ratio of n³r to the clamped permittivity along the field reaches 9.24 pm/V, for about the same light and field as r.", "The remaining notes are on the crystal's structure and ground state.", "At its size, the gap in r²SCAN+rVV10 is typically 20 to 40% too narrow, by our tests, and can be under half the real one."]}, "run_times": {"this_property": ["r²SCAN DFPT Raman tensors and χ⁽²⁾ with their ground state (12 atoms, 4×4×4 k-mesh, 8×8×8 k-mesh for the density and further k-points of its own for the field's response): 67 min on 16 vCPUs (AMD EPYC).", "r²SCAN+rVV10 finite-difference Γ-point phonons with their ground state (12 atoms, 135 k-points): 7.6 min on 16 vCPUs (AMD EPYC).", "r²SCAN DFPT permittivity and Born charges with their ground state (12 atoms, 135 k-points, further k-points of its own for the field's response): 2.9 min on 16 vCPUs (AMD EPYC).", "Together these used 21 vCPU-hours."]}}